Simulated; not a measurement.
{"series": "Core levels after adsorption of compounds of Hf on hydroxylated monoclinic HfO₂(-111), with 2.3 terminal OH and 2.3 bridging OH per nm²", "what_changes": "the ligands", "about": "These values are gathered from the members' own records, and the series may have further members that aren't given here. A pair of members is compared in the methods that have both. The methods disagree on it if two put it in opposite orders, each by more than any stated margin, and it's otherwise too close to tell if one is within that margin. Signs are counted likewise. A percentage is null where the mean size is within the margin. Agreement between methods doesn't show that they're right.", "quantities": [{"quantity": "Hf 4f7/2 binding energy from the clean face's vacuum level, in eV", "methods_and_checks": ["Plane-wave PAW DFT in VASP 6.6.1, as the difference of total energies with and without a core hole, corrected on a surface for the hole's periodic images. Each functional takes the same structure, which r²SCAN+rVV10 in our DFT code relaxed, mostly from a learned potential's proposal. Each element's binding energies are tied to one measured line, so the functionals' agreement on their size shows little, and it's their changes between members that test them. The runs have a frozen core, and on our test molecules r²SCAN's 2p shifts of Al, Si, P and S were on average 6 to 7% larger than all-electron PySCF's, by up to 0.6 eV, and some metals' were off by as large a share or more. A small shift whose initial- and final-state parts nearly cancel can be off by a larger one. A member with unlike atoms of an element gives the sort that its note names. Unless the quantity names an element, that atom can be of another element from one member to the next, as the one that binds comes first. Outside metals each face has its own zero, its vacuum level, so a change of binding energy between faces includes that of their potentials, and spectra wouldn't show it as it stands. Members can differ in their site and coverage, and their own records have the known errors."], "members": [{"member": "HfF4", "note": "4f7/2 of Hf in HfF4, bonded to 4 F, and to 2 O of the surface; its sort is unchecked against measurements", "r²SCAN": 22.31, "HSE06": 22.35, "PBEsol": 21.91}, {"member": "HfCl4", "note": "4f7/2 of Hf in HfCl4, bonded to 4 Cl, and to 2 O of the surface; its own record has a doubt; its sort is unchecked against measurements", "r²SCAN": 22.01, "HSE06": 22.03, "PBEsol": 21.59}, {"member": "HfBr4", "note": "4f7/2 of Hf in HfBr4, bonded to 4 Br, and to 2 O of the surface; its sort is unchecked against measurements", "r²SCAN": 22.1, "HSE06": 22.13, "PBEsol": 21.7}, {"member": "HfI4", "note": "4f7/2 of Hf in HfI4, bonded to 4 I, and to O of the surface; its sort is unchecked against measurements", "r²SCAN": 22.11, "HSE06": 22.17, "PBEsol": 21.74}, {"member": "Hf(OMe)4", "note": "4f7/2 of Hf in Hf(OMe)4, bonded to 4 O, and to 2 O of the surface; its sort is unchecked against measurements", "r²SCAN": 21.43, "HSE06": 21.44, "PBEsol": 21.06}, {"member": "HfCp2Cl2", "note": "4f7/2 of Hf in HfCp2Cl2, bonded to 10 C and 2 Cl, and to O of the surface; its sort is unchecked against measurements", "r²SCAN": 21.64, "HSE06": 21.56, "PBEsol": 21.31}, {"member": "HfCp2Me2", "note": "4f7/2 of Hf in HfCp2Me2, bonded to 12 C; its sort is unchecked against measurements", "r²SCAN": 21.01, "HSE06": 20.85, "PBEsol": 20.77}, {"member": "Hf(MeCp)2Me(OMe)", "note": "4f7/2 of Hf in Hf(MeCp)2Me(OMe), bonded to O and 11 C, and to O of the surface; its own record has a doubt; its sort is unchecked against measurements", "r²SCAN": 21.06, "HSE06": 20.97, "PBEsol": 20.79}, {"member": "Hf(NMe2)4", "note": "4f7/2 of Hf in Hf(NMe2)4, bonded to 4 N, and to 2 O of the surface; its sort is unchecked against measurements", "r²SCAN": 20.94, "HSE06": 20.95, "PBEsol": 20.59}, {"member": "HfCp(NMe2)3", "note": "4f7/2 of Hf in HfCp(NMe2)3, bonded to 3 N and 5 C; its own record has a doubt; its sort is unchecked against measurements", "r²SCAN": 21.22, "HSE06": 21.19, "PBEsol": 20.9}, {"member": "Hf(OiPr)4", "note": "4f7/2 of Hf in Hf(OiPr)4, bonded to 4 O, and to 2 O of the surface; its sort is unchecked against measurements", "r²SCAN": 21.1, "HSE06": 21.1, "PBEsol": 20.74}, {"member": "Hf(NEtMe)4", "note": "4f7/2 of Hf in Hf(NEtMe)4, bonded to 4 N and C, and to 2 O of the surface; its sort is unchecked against measurements", "r²SCAN": 20.92, "HSE06": 20.93, "PBEsol": 20.56}, {"member": "Hf(OtBu)4", "note": "4f7/2 of Hf in Hf(OtBu)4, bonded to 4 O, and to 2 O of the surface; its sort is unchecked against measurements", "r²SCAN": 21.37, "HSE06": 21.38, "PBEsol": 21.0}, {"member": "Hf(NEt2)4", "note": "4f7/2 of Hf in Hf(NEt2)4, bonded to 4 N, and to O of the surface; its sort is unchecked against measurements", "r²SCAN": 19.9, "HSE06": 19.87, "PBEsol": 19.59}], "agreement": {"margin": 0.1, "all methods": {"on_each_member's_sign": {"agree": 14, "disagree": 0}, "on_each_pair's_order": {"agree": 77, "disagree": 0, "too_close_to_tell": 14}}, "HSE06 against r²SCAN": {"on_each_member's_sign": {"agree": 14, "disagree": 0}, "on_each_pair's_order": {"agree": 78, "disagree": 0, "too_close_to_tell": 13}, "mean_difference": -0.0143, "mean_absolute_difference_as_percent_of_the_mean_size": 0.2, "mean_absolute_difference_in_changes_between_members_as_percent_of_their_mean_size": 8.9}, "PBEsol against r²SCAN": {"on_each_member's_sign": {"agree": 14, "disagree": 0}, "on_each_pair's_order": {"agree": 80, "disagree": 0, "too_close_to_tell": 11}, "mean_difference": -0.348, "mean_absolute_difference_as_percent_of_the_mean_size": 1.6, "mean_absolute_difference_in_changes_between_members_as_percent_of_their_mean_size": 7.9}}}, {"quantity": "shift of the named atom's line from the free molecule's, in eV", "methods_and_checks": ["Plane-wave PAW DFT in VASP 6.6.1, as the difference of total energies with and without a core hole, corrected on a surface for the hole's periodic images. Each functional takes the same structure, which r²SCAN+rVV10 in our DFT code relaxed, mostly from a learned potential's proposal. Each element's binding energies are tied to one measured line, so the functionals' agreement on their size shows little, and it's their changes between members that test them. The runs have a frozen core, and on our test molecules r²SCAN's 2p shifts of Al, Si, P and S were on average 6 to 7% larger than all-electron PySCF's, by up to 0.6 eV, and some metals' were off by as large a share or more. A small shift whose initial- and final-state parts nearly cancel can be off by a larger one. A member with unlike atoms of an element gives the sort that its note names. Unless the quantity names an element, that atom can be of another element from one member to the next, as the one that binds comes first. Outside metals each face has its own zero, its vacuum level, so a change of binding energy between faces includes that of their potentials, and spectra wouldn't show it as it stands. Members can differ in their site and coverage, and their own records have the known errors."], "members": [{"member": "HfF4", "note": "4f7/2 of Hf in HfF4, bonded to 4 F, and to 2 O of the surface; counted from free HfF4's Hf bonded to 4 F; its sort is unchecked against measurements", "r²SCAN": -2.9, "HSE06": -2.93, "PBEsol": -2.95}, {"member": "HfCl4", "note": "4f7/2 of Hf in HfCl4, bonded to 4 Cl, and to 2 O of the surface; counted from free HfCl4's Hf bonded to 4 Cl; its own record has a doubt; its sort is unchecked against measurements", "r²SCAN": -2.26, "HSE06": -2.24, "PBEsol": -2.3}, {"member": "HfBr4", "note": "4f7/2 of Hf in HfBr4, bonded to 4 Br, and to 2 O of the surface; counted from free HfBr4's Hf bonded to 4 Br; its sort is unchecked against measurements", "r²SCAN": -1.78, "HSE06": -1.75, "PBEsol": -1.8}, {"member": "HfI4", "note": "4f7/2 of Hf in HfI4, bonded to 4 I, and to O of the surface; counted from free HfI4's Hf bonded to 4 I; its sort is unchecked against measurements", "r²SCAN": -1.18, "HSE06": -1.17, "PBEsol": -1.21}, {"member": "Hf(OMe)4", "note": "4f7/2 of Hf in Hf(OMe)4, bonded to 4 O, and to 2 O of the surface; counted from free Hf(OMe)4's Hf bonded to 4 O; its sort is unchecked against measurements", "r²SCAN": -0.1, "HSE06": -0.1, "PBEsol": -0.15}, {"member": "HfCp2Cl2", "note": "4f7/2 of Hf in HfCp2Cl2, bonded to 10 C and 2 Cl, and to O of the surface; counted from free HfCp2Cl2's Hf bonded to 2 Cl and 10 C; its sort is unchecked against measurements", "r²SCAN": -0.57, "HSE06": -0.52, "PBEsol": -0.64}, {"member": "HfCp2Me2", "note": "4f7/2 of Hf in HfCp2Me2, bonded to 12 C; counted from free HfCp2Me2's Hf bonded to 12 C; its sort is unchecked against measurements", "r²SCAN": 0.05, "HSE06": 0.07, "PBEsol": -0.02}, {"member": "Hf(MeCp)2Me(OMe)", "note": "4f7/2 of Hf in Hf(MeCp)2Me(OMe), bonded to O and 11 C, and to O of the surface; counted from free Hf(MeCp)2Me(OMe)'s Hf bonded to O and 11 C; its own record has a doubt; its sort is unchecked against measurements", "r²SCAN": 0.23, "HSE06": 0.28, "PBEsol": 0.18}, {"member": "Hf(NMe2)4", "note": "4f7/2 of Hf in Hf(NMe2)4, bonded to 4 N, and to 2 O of the surface; counted from free Hf(NMe2)4's Hf bonded to 4 N; its sort is unchecked against measurements", "r²SCAN": 0.75, "HSE06": 0.76, "PBEsol": 0.67}, {"member": "HfCp(NMe2)3", "note": "4f7/2 of Hf in HfCp(NMe2)3, bonded to 3 N and 5 C; counted from free HfCp(NMe2)3's Hf bonded to 3 N and 5 C; its own record has a doubt; its sort is unchecked against measurements", "r²SCAN": 0.78, "HSE06": 0.8, "PBEsol": 0.73}, {"member": "Hf(OiPr)4", "note": "4f7/2 of Hf in Hf(OiPr)4, bonded to 4 O, and to 2 O of the surface; counted from free Hf(OiPr)4's Hf bonded to 4 O; its sort is unchecked against measurements", "r²SCAN": -0.11, "HSE06": -0.13, "PBEsol": -0.16}, {"member": "Hf(NEtMe)4", "note": "4f7/2 of Hf in Hf(NEtMe)4, bonded to 4 N and C, and to 2 O of the surface; counted from free Hf(NEtMe)4's Hf bonded to 4 N; its sort is unchecked against measurements", "r²SCAN": 0.78, "HSE06": 0.8, "PBEsol": 0.7}, {"member": "Hf(OtBu)4", "note": "4f7/2 of Hf in Hf(OtBu)4, bonded to 4 O, and to 2 O of the surface; counted from free Hf(OtBu)4's Hf bonded to 4 O; its sort is unchecked against measurements", "r²SCAN": 0.29, "HSE06": 0.29, "PBEsol": 0.23}, {"member": "Hf(NEt2)4", "note": "4f7/2 of Hf in Hf(NEt2)4, bonded to 4 N, and to O of the surface; counted from free Hf(NEt2)4's Hf bonded to 4 N; its sort is unchecked against measurements", "r²SCAN": -0.15, "HSE06": -0.18, "PBEsol": -0.19}], "agreement": {"margin": 0.1, "all methods": {"on_each_member's_sign": {"agree": 12, "disagree": 0, "too_close_to_tell": 2}, "on_each_pair's_order": {"agree": 84, "disagree": 0, "too_close_to_tell": 7}}, "HSE06 against r²SCAN": {"on_each_member's_sign": {"agree": 12, "disagree": 0, "too_close_to_tell": 2}, "on_each_pair's_order": {"agree": 84, "disagree": 0, "too_close_to_tell": 7}, "mean_difference": 0.0107, "mean_absolute_difference_as_percent_of_the_mean_size": 2.6, "mean_absolute_difference_in_changes_between_members_as_percent_of_their_mean_size": 2.2}, "PBEsol against r²SCAN": {"on_each_member's_sign": {"agree": 12, "disagree": 0, "too_close_to_tell": 2}, "on_each_pair's_order": {"agree": 84, "disagree": 0, "too_close_to_tell": 7}, "mean_difference": -0.0529, "mean_absolute_difference_as_percent_of_the_mean_size": 6.2, "mean_absolute_difference_in_changes_between_members_as_percent_of_their_mean_size": 1.6}}}, {"quantity": "shift from the substrate's own line, of a surface atom that the species has changed, in eV", "methods_and_checks": ["Plane-wave PAW DFT in VASP 6.6.1, as the difference of total energies with and without a core hole, corrected on a surface for the hole's periodic images. Each functional takes the same structure, which r²SCAN+rVV10 in our DFT code relaxed, mostly from a learned potential's proposal. Each element's binding energies are tied to one measured line, so the functionals' agreement on their size shows little, and it's their changes between members that test them. The runs have a frozen core, and on our test molecules r²SCAN's 2p shifts of Al, Si, P and S were on average 6 to 7% larger than all-electron PySCF's, by up to 0.6 eV, and some metals' were off by as large a share or more. A small shift whose initial- and final-state parts nearly cancel can be off by a larger one. A member with unlike atoms of an element gives the sort that its note names. Unless the quantity names an element, that atom can be of another element from one member to the next, as the one that binds comes first. Outside metals each face has its own zero, its vacuum level, so a change of binding energy between faces includes that of their potentials, and spectra wouldn't show it as it stands. Members can differ in their site and coverage, and their own records have the known errors."], "members": [{"member": "HfF4", "note": "4f7/2 of surface Hf bonded to 6 O, and to F of the species; its sort is unchecked against measurements", "r²SCAN": 0.26, "HSE06": 0.28, "PBEsol": 0.25}, {"member": "HfCl4", "note": "4f7/2 of surface Hf bonded to 6 O, and to Cl of the species; its own record has a doubt; its sort is unchecked against measurements", "r²SCAN": 0.18, "HSE06": 0.2, "PBEsol": 0.16}, {"member": "HfBr4", "note": "4f7/2 of surface Hf bonded to 6 O, and to Br of the species; its sort is unchecked against measurements", "r²SCAN": 0.13, "HSE06": 0.14, "PBEsol": 0.12}, {"member": "HfI4", "note": "4f7/2 of surface Hf bonded to 6 O, and to I of the species; its sort is unchecked against measurements", "r²SCAN": 0.17, "HSE06": 0.2, "PBEsol": 0.15}, {"member": "Hf(OMe)4", "note": "4f7/2 of surface Hf bonded to 6 O, and to O of the species; its sort is unchecked against measurements", "r²SCAN": 0.05, "HSE06": 0.07, "PBEsol": 0.02}, {"member": "HfCp2Cl2", "note": "4f7/2 of surface Hf bonded to 6 O, and to Cl of the species; its sort is unchecked against measurements", "r²SCAN": 0.15, "HSE06": 0.17, "PBEsol": 0.12}, {"member": "HfCp2Me2", "note": "4f7/2 of surface Hf bonded to 6 O and H, and to C of the species; its sort is unchecked against measurements", "r²SCAN": 0.17, "HSE06": 0.2, "PBEsol": 0.14}, {"member": "Hf(MeCp)2Me(OMe)", "note": "4f7/2 of surface Hf bonded to 6 O, and to O of the species; its own record has a doubt; its sort is unchecked against measurements", "r²SCAN": 0.09, "HSE06": 0.11, "PBEsol": 0.07}, {"member": "Hf(NMe2)4", "note": "4f7/2 of surface Hf bonded to 6 O, and to N of the species; its sort is unchecked against measurements", "r²SCAN": -0.04, "HSE06": -0.02, "PBEsol": -0.06}, {"member": "HfCp(NMe2)3", "note": "4f7/2 of surface Hf bonded to 6 O, and to N of the species; its own record has a doubt; its sort is unchecked against measurements", "r²SCAN": 0.13, "HSE06": 0.15, "PBEsol": 0.1}, {"member": "Hf(OiPr)4", "note": "4f7/2 of surface Hf bonded to 6 O, and to O of the species; its sort is unchecked against measurements", "r²SCAN": 0.03, "HSE06": 0.04, "PBEsol": 0.02}, {"member": "Hf(NEtMe)4", "note": "4f7/2 of surface Hf bonded to 6 O, and to N of the species; its sort is unchecked against measurements", "r²SCAN": -0.05, "HSE06": -0.03, "PBEsol": -0.07}, {"member": "Hf(OtBu)4", "note": "4f7/2 of surface Hf bonded to 6 O, and to O of the species; its sort is unchecked against measurements", "r²SCAN": -0.01, "HSE06": 0.01, "PBEsol": -0.02}, {"member": "Hf(NEt2)4", "note": "1s of surface O bonded to H and Hf, and to Hf of the species; its sort is unchecked against measurements", "r²SCAN": 0.54, "HSE06": 0.51, "PBEsol": 0.38}], "agreement": {"margin": 0.1, "all methods": {"on_each_member's_sign": {"agree": 7, "disagree": 0, "too_close_to_tell": 7}, "on_each_pair's_order": {"agree": 48, "disagree": 0, "too_close_to_tell": 43}}, "HSE06 against r²SCAN": {"on_each_member's_sign": {"agree": 8, "disagree": 0, "too_close_to_tell": 6}, "on_each_pair's_order": {"agree": 49, "disagree": 0, "too_close_to_tell": 42}, "mean_difference": 0.0164, "mean_absolute_difference_as_percent_of_the_mean_size": 14.5, "mean_absolute_difference_in_changes_between_members_as_percent_of_their_mean_size": 7.5}, "PBEsol against r²SCAN": {"on_each_member's_sign": {"agree": 7, "disagree": 0, "too_close_to_tell": 7}, "on_each_pair's_order": {"agree": 48, "disagree": 0, "too_close_to_tell": 43}, "mean_difference": -0.03, "mean_absolute_difference_as_percent_of_the_mean_size": 21.0, "mean_absolute_difference_in_changes_between_members_as_percent_of_their_mean_size": 17.6}}}, {"quantity": "Cl 2p3/2 binding energy from the clean face's vacuum level, in eV", "methods_and_checks": ["Plane-wave PAW DFT in VASP 6.6.1, as the difference of total energies with and without a core hole, corrected on a surface for the hole's periodic images. Each functional takes the same structure, which r²SCAN+rVV10 in our DFT code relaxed, mostly from a learned potential's proposal. Each element's binding energies are tied to one measured line, so the functionals' agreement on their size shows little, and it's their changes between members that test them. The runs have a frozen core, and on our test molecules r²SCAN's 2p shifts of Al, Si, P and S were on average 6 to 7% larger than all-electron PySCF's, by up to 0.6 eV, and some metals' were off by as large a share or more. A small shift whose initial- and final-state parts nearly cancel can be off by a larger one. A member with unlike atoms of an element gives the sort that its note names. Unless the quantity names an element, that atom can be of another element from one member to the next, as the one that binds comes first. Outside metals each face has its own zero, its vacuum level, so a change of binding energy between faces includes that of their potentials, and spectra wouldn't show it as it stands. Members can differ in their site and coverage, and their own records have the known errors."], "members": [{"member": "HfCl4", "note": "2p3/2 of Cl in HfCl4, bonded to Hf, and to Hf of the surface; its own record has a doubt; its sort is unchecked against measurements", "r²SCAN": 203.74, "HSE06": 203.76, "PBEsol": 203.75}, {"member": "HfCp2Cl2", "note": "2p3/2 of Cl in HfCp2Cl2, bonded to Hf, and to Hf of the surface; its sort is unchecked against measurements", "r²SCAN": 203.42, "HSE06": 203.42, "PBEsol": 203.47}], "agreement": {"margin": 0.1, "all methods": {"on_each_member's_sign": {"agree": 2, "disagree": 0}, "on_each_pair's_order": {"agree": 1, "disagree": 0}}, "HSE06 against r²SCAN": {"on_each_member's_sign": {"agree": 2, "disagree": 0}, "on_each_pair's_order": {"agree": 1, "disagree": 0}, "mean_difference": 0.01, "mean_absolute_difference_as_percent_of_the_mean_size": 0.0, "mean_absolute_difference_in_changes_between_members_as_percent_of_their_mean_size": 6.2}, "PBEsol against r²SCAN": {"on_each_member's_sign": {"agree": 2, "disagree": 0}, "on_each_pair's_order": {"agree": 1, "disagree": 0}, "mean_difference": 0.03, "mean_absolute_difference_as_percent_of_the_mean_size": 0.0, "mean_absolute_difference_in_changes_between_members_as_percent_of_their_mean_size": 12.5}}}, {"quantity": "O 1s binding energy from the clean face's vacuum level, in eV", "methods_and_checks": ["Plane-wave PAW DFT in VASP 6.6.1, as the difference of total energies with and without a core hole, corrected on a surface for the hole's periodic images. Each functional takes the same structure, which r²SCAN+rVV10 in our DFT code relaxed, mostly from a learned potential's proposal. Each element's binding energies are tied to one measured line, so the functionals' agreement on their size shows little, and it's their changes between members that test them. The runs have a frozen core, and on our test molecules r²SCAN's 2p shifts of Al, Si, P and S were on average 6 to 7% larger than all-electron PySCF's, by up to 0.6 eV, and some metals' were off by as large a share or more. A small shift whose initial- and final-state parts nearly cancel can be off by a larger one. A member with unlike atoms of an element gives the sort that its note names. Unless the quantity names an element, that atom can be of another element from one member to the next, as the one that binds comes first. Outside metals each face has its own zero, its vacuum level, so a change of binding energy between faces includes that of their potentials, and spectra wouldn't show it as it stands. Members can differ in their site and coverage, and their own records have the known errors."], "members": [{"member": "Hf(OMe)4", "note": "1s of O in Hf(OMe)4, bonded to C and Hf, and to Hf of the surface; its sort is unchecked against measurements", "r²SCAN": 536.5, "HSE06": 536.5, "PBEsol": 536.6}, {"member": "Hf(MeCp)2Me(OMe)", "note": "1s of O in Hf(MeCp)2Me(OMe), bonded to C and Hf, and to Hf of the surface; its own record has a doubt; its sort is unchecked against measurements", "r²SCAN": 536.59, "HSE06": 536.56, "PBEsol": 536.68}, {"member": "Hf(OiPr)4", "note": "1s of O in Hf(OiPr)4, bonded to C and Hf, and to Hf of the surface; its sort is unchecked against measurements", "r²SCAN": 536.25, "HSE06": 536.24, "PBEsol": 536.35}, {"member": "Hf(OtBu)4", "note": "1s of O in Hf(OtBu)4, bonded to C and Hf, and to Hf of the surface; its sort is unchecked against measurements", "r²SCAN": 536.02, "HSE06": 536.02, "PBEsol": 536.13}], "agreement": {"margin": 0.1, "all methods": {"on_each_member's_sign": {"agree": 4, "disagree": 0}, "on_each_pair's_order": {"agree": 5, "disagree": 0, "too_close_to_tell": 1}}, "HSE06 against r²SCAN": {"on_each_member's_sign": {"agree": 4, "disagree": 0}, "on_each_pair's_order": {"agree": 5, "disagree": 0, "too_close_to_tell": 1}, "mean_difference": -0.01, "mean_absolute_difference_as_percent_of_the_mean_size": 0.0, "mean_absolute_difference_in_changes_between_members_as_percent_of_their_mean_size": 5.1}, "PBEsol against r²SCAN": {"on_each_member's_sign": {"agree": 4, "disagree": 0}, "on_each_pair's_order": {"agree": 5, "disagree": 0, "too_close_to_tell": 1}, "mean_difference": 0.1, "mean_absolute_difference_as_percent_of_the_mean_size": 0.0, "mean_absolute_difference_in_changes_between_members_as_percent_of_their_mean_size": 3.1}}}, {"quantity": "C 1s binding energy from the clean face's vacuum level, in eV", "methods_and_checks": ["Plane-wave PAW DFT in VASP 6.6.1, as the difference of total energies with and without a core hole, corrected on a surface for the hole's periodic images. Each functional takes the same structure, which r²SCAN+rVV10 in our DFT code relaxed, mostly from a learned potential's proposal. Each element's binding energies are tied to one measured line, so the functionals' agreement on their size shows little, and it's their changes between members that test them. The runs have a frozen core, and on our test molecules r²SCAN's 2p shifts of Al, Si, P and S were on average 6 to 7% larger than all-electron PySCF's, by up to 0.6 eV, and some metals' were off by as large a share or more. A small shift whose initial- and final-state parts nearly cancel can be off by a larger one. A member with unlike atoms of an element gives the sort that its note names. Unless the quantity names an element, that atom can be of another element from one member to the next, as the one that binds comes first. Outside metals each face has its own zero, its vacuum level, so a change of binding energy between faces includes that of their potentials, and spectra wouldn't show it as it stands. Members can differ in their site and coverage, and their own records have the known errors."], "members": [{"member": "Hf(OMe)4", "note": "1s of C in Hf(OMe)4, bonded to 3 H and O; its sort is unchecked against measurements", "r²SCAN": 291.16, "HSE06": 291.19, "PBEsol": 291.07}, {"member": "HfCp2Cl2", "note": "1s of C in HfCp2Cl2, bonded to H, 2 C and Hf; its sort is unchecked against measurements", "r²SCAN": 289.61, "HSE06": 289.7, "PBEsol": 289.66}, {"member": "HfCp2Me2", "note": "1s of C in HfCp2Me2, bonded to 3 H and Hf, and to Hf of the surface; its sort is unchecked against measurements", "r²SCAN": 288.59, "HSE06": 288.63, "PBEsol": 288.64}, {"member": "Hf(MeCp)2Me(OMe)", "note": "1s of C in Hf(MeCp)2Me(OMe), bonded to 3 H and O; its own record has a doubt; its sort is unchecked against measurements", "r²SCAN": 291.15, "HSE06": 291.18, "PBEsol": 291.03}, {"member": "Hf(NMe2)4", "note": "1s of C in Hf(NMe2)4, bonded to 3 H and N; its sort is unchecked against measurements", "r²SCAN": 290.22, "HSE06": 290.23, "PBEsol": 290.2}, {"member": "HfCp(NMe2)3", "note": "1s of C in HfCp(NMe2)3, bonded to 3 H and N; its own record has a doubt; its sort is unchecked against measurements", "r²SCAN": 290.53, "HSE06": 290.57, "PBEsol": 290.44}, {"member": "Hf(OiPr)4", "note": "1s of C in Hf(OiPr)4, bonded to H, O and 2 C; its sort is unchecked against measurements", "r²SCAN": 291.43, "HSE06": 291.47, "PBEsol": 291.46}, {"member": "Hf(NEtMe)4", "note": "1s of C in Hf(NEtMe)4, bonded to 3 H, N and Hf; its sort is unchecked against measurements", "r²SCAN": 289.99, "HSE06": 290.02, "PBEsol": 289.94}, {"member": "Hf(OtBu)4", "note": "1s of C in Hf(OtBu)4, bonded to O and 3 C; its sort is unchecked against measurements", "r²SCAN": 291.42, "HSE06": 291.51, "PBEsol": 291.47}, {"member": "Hf(NEt2)4", "note": "1s of C in Hf(NEt2)4, bonded to 2 H, N and C; its sort is unchecked against measurements", "r²SCAN": 290.21, "HSE06": 290.22, "PBEsol": 290.21}], "agreement": {"margin": 0.1, "all methods": {"on_each_member's_sign": {"agree": 10, "disagree": 0}, "on_each_pair's_order": {"agree": 42, "disagree": 0, "too_close_to_tell": 3}}, "HSE06 against r²SCAN": {"on_each_member's_sign": {"agree": 10, "disagree": 0}, "on_each_pair's_order": {"agree": 42, "disagree": 0, "too_close_to_tell": 3}, "mean_difference": 0.041, "mean_absolute_difference_as_percent_of_the_mean_size": 0.0, "mean_absolute_difference_in_changes_between_members_as_percent_of_their_mean_size": 2.9}, "PBEsol against r²SCAN": {"on_each_member's_sign": {"agree": 10, "disagree": 0}, "on_each_pair's_order": {"agree": 42, "disagree": 0, "too_close_to_tell": 3}, "mean_difference": -0.019, "mean_absolute_difference_as_percent_of_the_mean_size": 0.0, "mean_absolute_difference_in_changes_between_members_as_percent_of_their_mean_size": 7.4}}}, {"quantity": "N 1s binding energy from the clean face's vacuum level, in eV", "methods_and_checks": ["Plane-wave PAW DFT in VASP 6.6.1, as the difference of total energies with and without a core hole, corrected on a surface for the hole's periodic images. Each functional takes the same structure, which r²SCAN+rVV10 in our DFT code relaxed, mostly from a learned potential's proposal. Each element's binding energies are tied to one measured line, so the functionals' agreement on their size shows little, and it's their changes between members that test them. The runs have a frozen core, and on our test molecules r²SCAN's 2p shifts of Al, Si, P and S were on average 6 to 7% larger than all-electron PySCF's, by up to 0.6 eV, and some metals' were off by as large a share or more. A small shift whose initial- and final-state parts nearly cancel can be off by a larger one. A member with unlike atoms of an element gives the sort that its note names. Unless the quantity names an element, that atom can be of another element from one member to the next, as the one that binds comes first. Outside metals each face has its own zero, its vacuum level, so a change of binding energy between faces includes that of their potentials, and spectra wouldn't show it as it stands. Members can differ in their site and coverage, and their own records have the known errors."], "members": [{"member": "Hf(NMe2)4", "note": "1s of N in Hf(NMe2)4, bonded to 2 C and Hf, and to Hf of the surface; its sort is unchecked against measurements", "r²SCAN": 402.76, "HSE06": 402.84, "PBEsol": 402.93}, {"member": "HfCp(NMe2)3", "note": "1s of N in HfCp(NMe2)3, bonded to 2 C and Hf, and to Hf of the surface; its own record has a doubt; its sort is unchecked against measurements", "r²SCAN": 403.55, "HSE06": 403.62, "PBEsol": 403.66}, {"member": "Hf(NEtMe)4", "note": "1s of N in Hf(NEtMe)4, bonded to 2 C and Hf, and to Hf of the surface; its sort is unchecked against measurements", "r²SCAN": 402.59, "HSE06": 402.69, "PBEsol": 402.77}, {"member": "Hf(NEt2)4", "note": "1s of N in Hf(NEt2)4, bonded to 2 C and Hf; its sort is unchecked against measurements", "r²SCAN": 401.96, "HSE06": 401.97, "PBEsol": 402.12}], "agreement": {"margin": 0.1, "all methods": {"on_each_member's_sign": {"agree": 4, "disagree": 0}, "on_each_pair's_order": {"agree": 6, "disagree": 0}}, "HSE06 against r²SCAN": {"on_each_member's_sign": {"agree": 4, "disagree": 0}, "on_each_pair's_order": {"agree": 6, "disagree": 0}, "mean_difference": 0.065, "mean_absolute_difference_as_percent_of_the_mean_size": 0.0, "mean_absolute_difference_in_changes_between_members_as_percent_of_their_mean_size": 5.7}, "PBEsol against r²SCAN": {"on_each_member's_sign": {"agree": 4, "disagree": 0}, "on_each_pair's_order": {"agree": 6, "disagree": 0}, "mean_difference": 0.155, "mean_absolute_difference_as_percent_of_the_mean_size": 0.0, "mean_absolute_difference_in_changes_between_members_as_percent_of_their_mean_size": 4.5}}}]}